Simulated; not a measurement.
{"series": "Ions by the loss of Me from HfCpₙMe2, in the gas", "what_changes": "the number of Cp ligands, n", "about": "These values are gathered from the members' own records, and the series may have further members that aren't given here. A pair of members is compared in the methods that have both. The methods disagree on it if two put it in opposite orders, each by more than any stated margin, and it's otherwise too close to tell if one is within that margin. Signs are counted likewise. A percentage is null where the mean size is within the margin. Agreement between methods doesn't show that they're right.", "quantities": [{"quantity": "the threshold at 0 K of dissociative attachment, with the electron on what is lost, in eV", "methods_and_checks": ["A threshold is the least energy that an electron has to bring for the parts at rest, with no barrier or resonance calculated, and a negative one means that the step gives out energy. Single points in PySCF, in a triple-zeta basis with diffuse functions (quadruple zeta for CCSD(T)), on ωB97X-D3(BJ) structures, with a shared spin–orbit shift and, unless the value is vertical, zero-point energy. A member may never have been made. Each ion has the lowest form that any start reached. Other isomers weren't searched for, and may lie lower. Thresholds of attachment aren't checked against measurements."], "members": [{"member": "e⁻ + HfMe2 → HfMe + CH3⁻", "ωB97M-V": 2.98, "PBE0-D3(BJ)": 3.14, "r²SCAN-D4": 3.14, "B2GP-PLYP-D3(BJ)": 3.07, "CCSD(T)": 2.99}, {"member": "e⁻ + HfCpMe2 → HfCpMe + CH3⁻", "note": "In ωB97M-V, HfCpMe is a mixture of spins (⟨S²⟩ is 0.41, against 0.00 for a pure singlet), and no energy is corrected for that.", "ωB97M-V": 3.04, "PBE0-D3(BJ)": 3.19, "r²SCAN-D4": 3.19, "B2GP-PLYP-D3(BJ)": 3.18, "CCSD(T)": 3.02}, {"member": "e⁻ + HfCp2Me2 → HfCp2Me + CH3⁻", "ωB97M-V": 2.9, "PBE0-D3(BJ)": 2.87, "r²SCAN-D4": 2.81, "B2GP-PLYP-D3(BJ)": 2.96}], "agreement": {"margin": 0.05, "all methods": {"on_each_member's_sign": {"agree": 3, "disagree": 0}, "on_each_pair's_order": {"agree": 2, "disagree": 0, "too_close_to_tell": 1}}, "PBE0-D3(BJ) against ωB97M-V": {"on_each_member's_sign": {"agree": 3, "disagree": 0}, "on_each_pair's_order": {"agree": 2, "disagree": 0, "too_close_to_tell": 1}, "mean_difference": 0.0933, "mean_absolute_difference_as_percent_of_the_mean_size": 3.8, "mean_absolute_difference_in_changes_between_members_as_percent_of_their_mean_size": 135.7}, "r²SCAN-D4 against ωB97M-V": {"on_each_member's_sign": {"agree": 3, "disagree": 0}, "on_each_pair's_order": {"agree": 2, "disagree": 0, "too_close_to_tell": 1}, "mean_difference": 0.0733, "mean_absolute_difference_as_percent_of_the_mean_size": 4.5, "mean_absolute_difference_in_changes_between_members_as_percent_of_their_mean_size": 178.6}, "B2GP-PLYP-D3(BJ) against ωB97M-V": {"on_each_member's_sign": {"agree": 3, "disagree": 0}, "on_each_pair's_order": {"agree": 3, "disagree": 0}, "mean_difference": 0.0967, "mean_absolute_difference_as_percent_of_the_mean_size": 3.3, "mean_absolute_difference_in_changes_between_members_as_percent_of_their_mean_size": 57.1}, "CCSD(T) against ωB97M-V": {"on_each_member's_sign": {"agree": 2, "disagree": 0}, "on_each_pair's_order": {"agree": 0, "disagree": 0, "too_close_to_tell": 1}, "mean_difference": -0.005, "mean_absolute_difference_as_percent_of_the_mean_size": 0.5, "mean_absolute_difference_in_changes_between_members_as_percent_of_their_mean_size": 50.0}}}, {"quantity": "the threshold at 0 K of dissociative ionisation, in eV", "methods_and_checks": ["A threshold is the least energy that an electron has to bring for the parts at rest, with no barrier or resonance calculated, and a negative one means that the step gives out energy. Single points in PySCF, in a triple-zeta basis with diffuse functions (quadruple zeta for CCSD(T)), on ωB97X-D3(BJ) structures, with a shared spin–orbit shift and, unless the value is vertical, zero-point energy. A member may never have been made. Each ion has the lowest form that any start reached. Other isomers weren't searched for, and may lie lower. The check that follows covers only the members that are marked as within it. On 16 measured thresholds of dissociative ionisation (of halomethanes, three hydrides and three carbonyls), ωB97M-V is off by a mean of 0.25 eV (2.1%), which passes the limit of 3% that was set beforehand, as do its trends."], "members": [{"member": "e⁻ + HfMe2 → HfMe⁺ + CH3 + 2 e⁻", "note": "In ωB97M-V, HfMe⁺ is a mixture of spins (⟨S²⟩ is 0.33, against 0.00 for a pure singlet), and no energy is corrected for that.", "ωB97M-V": 9.4, "PBE0-D3(BJ)": 9.41, "r²SCAN-D4": 9.31, "B2GP-PLYP-D3(BJ)": 9.4, "CCSD(T)": 9.51}, {"member": "e⁻ + HfCpMe2 → HfCpMe⁺ + CH3 + 2 e⁻", "ωB97M-V": 9.19, "PBE0-D3(BJ)": 9.03, "r²SCAN-D4": 8.98, "B2GP-PLYP-D3(BJ)": 9.1, "CCSD(T)": 9.18}, {"member": "e⁻ + HfCp2Me2 → HfCp2Me⁺ + CH3 + 2 e⁻", "ωB97M-V": 8.51, "PBE0-D3(BJ)": 8.39, "r²SCAN-D4": 8.37, "B2GP-PLYP-D3(BJ)": 8.47}], "agreement": {"margin": 0.05, "all methods": {"on_each_member's_sign": {"agree": 3, "disagree": 0}, "on_each_pair's_order": {"agree": 3, "disagree": 0}}, "PBE0-D3(BJ) against ωB97M-V": {"on_each_member's_sign": {"agree": 3, "disagree": 0}, "on_each_pair's_order": {"agree": 3, "disagree": 0}, "mean_difference": -0.09, "mean_absolute_difference_as_percent_of_the_mean_size": 1.1, "mean_absolute_difference_in_changes_between_members_as_percent_of_their_mean_size": 19.1}, "r²SCAN-D4 against ωB97M-V": {"on_each_member's_sign": {"agree": 3, "disagree": 0}, "on_each_pair's_order": {"agree": 3, "disagree": 0}, "mean_difference": -0.147, "mean_absolute_difference_as_percent_of_the_mean_size": 1.6, "mean_absolute_difference_in_changes_between_members_as_percent_of_their_mean_size": 13.5}, "B2GP-PLYP-D3(BJ) against ωB97M-V": {"on_each_member's_sign": {"agree": 3, "disagree": 0}, "on_each_pair's_order": {"agree": 3, "disagree": 0}, "mean_difference": -0.0433, "mean_absolute_difference_as_percent_of_the_mean_size": 0.5, "mean_absolute_difference_in_changes_between_members_as_percent_of_their_mean_size": 10.1}, "CCSD(T) against ωB97M-V": {"on_each_member's_sign": {"agree": 2, "disagree": 0}, "on_each_pair's_order": {"agree": 1, "disagree": 0}, "mean_difference": 0.05, "mean_absolute_difference_as_percent_of_the_mean_size": 0.6, "mean_absolute_difference_in_changes_between_members_as_percent_of_their_mean_size": 57.1}}}, {"quantity": "the threshold at 0 K of dissociative attachment, with the electron on what remains, in eV", "methods_and_checks": ["A threshold is the least energy that an electron has to bring for the parts at rest, with no barrier or resonance calculated, and a negative one means that the step gives out energy. Single points in PySCF, in a triple-zeta basis with diffuse functions (quadruple zeta for CCSD(T)), on ωB97X-D3(BJ) structures, with a shared spin–orbit shift and, unless the value is vertical, zero-point energy. A member may never have been made. Each ion has the lowest form that any start reached. Other isomers weren't searched for, and may lie lower. Thresholds of attachment aren't checked against measurements."], "members": [{"member": "e⁻ + HfMe2 → HfMe⁻ + CH3", "ωB97M-V": 3.05, "PBE0-D3(BJ)": 2.85, "r²SCAN-D4": 2.72, "B2GP-PLYP-D3(BJ)": 2.99, "CCSD(T)": 2.93}, {"member": "e⁻ + HfCpMe2 → HfCpMe⁻ + CH3", "note": "In the reference determinant of B2GP-PLYP-D3(BJ), HfCpMe⁻ is a mixture of spins (⟨S²⟩ is 0.98, against 0.75 for a pure doublet), which makes B2GP-PLYP-D3(BJ) less sure.", "ωB97M-V": 2.75, "PBE0-D3(BJ)": 2.71, "r²SCAN-D4": 2.6, "B2GP-PLYP-D3(BJ)": 2.71, "CCSD(T)": 2.51}, {"member": "e⁻ + HfCp2Me2 → HfCp2Me⁻ + CH3", "ωB97M-V": 2.86, "PBE0-D3(BJ)": 2.68, "r²SCAN-D4": 2.52, "B2GP-PLYP-D3(BJ)": 2.69}], "agreement": {"margin": 0.05, "all methods": {"on_each_member's_sign": {"agree": 3, "disagree": 0}, "on_each_pair's_order": {"agree": 2, "disagree": 1}}, "PBE0-D3(BJ) against ωB97M-V": {"on_each_member's_sign": {"agree": 3, "disagree": 0}, "on_each_pair's_order": {"agree": 2, "disagree": 0, "too_close_to_tell": 1}, "mean_difference": -0.14, "mean_absolute_difference_as_percent_of_the_mean_size": 4.8, "mean_absolute_difference_in_changes_between_members_as_percent_of_their_mean_size": 53.3}, "r²SCAN-D4 against ωB97M-V": {"on_each_member's_sign": {"agree": 3, "disagree": 0}, "on_each_pair's_order": {"agree": 2, "disagree": 1}, "mean_difference": -0.273, "mean_absolute_difference_as_percent_of_the_mean_size": 9.5, "mean_absolute_difference_in_changes_between_members_as_percent_of_their_mean_size": 63.3}, "B2GP-PLYP-D3(BJ) against ωB97M-V": {"on_each_member's_sign": {"agree": 3, "disagree": 0}, "on_each_pair's_order": {"agree": 2, "disagree": 0, "too_close_to_tell": 1}, "mean_difference": -0.09, "mean_absolute_difference_as_percent_of_the_mean_size": 3.1, "mean_absolute_difference_in_changes_between_members_as_percent_of_their_mean_size": 43.3}, "CCSD(T) against ωB97M-V": {"on_each_member's_sign": {"agree": 2, "disagree": 0}, "on_each_pair's_order": {"agree": 1, "disagree": 0}, "mean_difference": -0.18, "mean_absolute_difference_as_percent_of_the_mean_size": 6.2, "mean_absolute_difference_in_changes_between_members_as_percent_of_their_mean_size": 40.0}}}]}